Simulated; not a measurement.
{"formula": "La3Ga3Al2", "space_group": "Cmcm", "property": "relaxed structure and formation energy", "method": {"name": "r²SCAN", "program": "dft", "known_error": "On alloys and other crystals with few anions or none in our tests, it missed measured formation enthalpies by 0.05 eV per atom and volumes by 1.5% on average. Its competing phases and elements may have used any of our builds. Put on one zero, their energies agreed within 0.13 meV per atom in nine of ten, but about one magnetic run in fifty ended in another state."}, "notes": ["A learned potential took the relaxation's first steps, and DFT finished it. No distortion of lower symmetry was looked for, except any that an order of spins or orbitals brings, so the crystal may be unstable against one.", "The hull is built from a list of measured and predicted phases of these elements, in the same method. Most of those were relaxed by a learned potential and then loosely by DFT, which in a few left the potential's cell as it was.", "The states at the Fermi level are averaged over about 0.1 eV.", "A label such as La1 counts that element's sites, in the structure's order.", "The formation energy is relative to double hcp La, α-Ga and fcc Al."], "values": {"formation_energy_eV_per_atom": -0.645, "energy_above_hull_meV_per_atom": 46, "cohesive_energy_eV_per_atom": 4.08, "band_gap_eV": 0.0, "states_at_fermi_level_per_eV_per_atom": 0.59, "unenhanced_sommerfeld_coefficient_mJ_per_K2_per_mol_of_atoms": 1.38, "density_g_per_cm3": 5.51, "volume_Å3_per_atom": 25.61, "magnetic_order": "none", "dimensions_of_bonding": 3, "is_polar": false, "nearest_neighbours_Å": {"Ga–Ga": 2.45, "Ga–Al": 2.54, "La–Ga": 3.19, "La–Al": 3.26}, "neighbours": {"La1": "5 Ga (3 at 3.19 and 2 at 3.44 Å), 4 Al at 3.26 Å and 4 La at 4.03 Å", "La2": "4 Al (2 at 3.28, 1 at 3.40 and 1 at 3.44 Å), 7 Ga at 3.29 to 3.48 Å and 2 La at 4.03 Å", "Ga1": "2 Al at 2.62 Å (109° apart) and 7 La (1 at 3.19 and 6 at 3.44 Å)", "Ga2": "1 Ga at 2.45 Å, 2 Al at 2.54 Å and 6 La at 3.19 to 3.48 Å", "Al": "3 Ga (2 at 2.54 and 1 at 2.62 Å) and 6 La at 3.26 to 3.44 Å"}, "lowest_mixture_of_other_formulas": [{"formula": "LaGaAl", "space_group": "P-6m2", "share_of_atoms": 0.75, "formation_energy_eV_per_atom": -0.691, "structure_is_by_analogy": true}, {"formula": "LaGa", "space_group": "Cmcm", "share_of_atoms": 0.25, "formation_energy_eV_per_atom": -0.69, "structure_is_from": "the Materials Project"}], "energy_above_that_mixture_meV_per_atom": 46}, "structure": {"cell": {"a": 4.352, "b": 11.707, "c": 16.085}, "sites": [["La", "4c", 0, 0.0456, 0.25], ["La", "8f", 0, 0.3508, 0.0942], ["Ga", "4c", 0, 0.7729, 0.25], ["Ga", "8f", 0, 0.0758, 0.0526], ["Al", "8f", 0, 0.357, 0.6171]], "relaxed_in": "r²SCAN", "before_relaxation": {"source": "a calculated one from the Alexandria database", "space_group": "Cmcm", "cell": {"a": 4.376, "b": 11.682, "c": 16.015}, "sites": [["La", "4c", 0, 0.0507, 0.25], ["La", "8f", 0, 0.3544, 0.0949], ["Ga", "4c", 0, 0.7794, 0.25], ["Ga", "8f", 0, 0.0805, 0.0509], ["Al", "8f", 0, 0.3525, 0.6168]]}}, "notes_on_the_results": {"notes": ["Another structure of this formula, one from Alexandria in space group Cmcm too but with its atoms arranged differently, lies 5 meV per atom below the crystal. That structure has a formation energy of −0.650 eV per atom and 24.6 Å³ per atom, and is listed with 16 atoms in its primitive cell. On its own mesh of k-points, that structure's gap is zero in r²SCAN.", "No lower state came from starting with parallel or opposed spins."]}, "run_times": {"relaxation_and_ground_state": ["The learned potential PET-MAD, first guess at the structure, which DFT may not use (16 atoms): 12 s on 4 vCPUs (AMD EPYC).", "r²SCAN single point, 2 runs (16 atoms): 21 s (96 k-points, light settings) and 32 s (24 k-points, spin-polarised) on 4 vCPUs (Intel Xeon).", "r²SCAN single point, 9 runs: from 13 s (16 atoms, 96 k-points, spin-polarised, light settings) to 63 s (32 atoms, 48 k-points, spin-polarised, light settings) on 16 vCPUs, summing to 4.9 min.", "r²SCAN relaxation (16 atoms, 120 k-points, 8 steps): 33 s on 16 vCPUs (Intel Xeon).", "r²SCAN single point with band energies (16 atoms, 120 k-points, bands at 130 k-points): 45 s on 16 vCPUs (Intel Xeon).", "Together these used 1.7 vCPU-hours."]}}